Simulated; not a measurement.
{"formula": "NbVP", "space_group": "Pnma", "property": "surface energy and work function", "of": {"face": "(1 0 0)", "termination": "P, with V at 0.66 Å beneath it as cut"}, "method": {"name": "r²SCAN on a slab", "program": "dft", "known_error": "In our r²SCAN tests, work functions were 0.2 eV too low on average and up to 0.7 (37 faces of 16 crystals), and five elements' mean surface energies within 21% of measurement; compounds' are untested."}, "notes": ["The surface stress is rough: in our test on one face of a metal, it went from 0.8 to 1.9 N/m with the mesh and the thickness.", "The cut parts a slightly buckled plane of atoms, and a face that ends in the whole plane can have very different values.", "The cut breaks 22.9 Nb–P (2.57 to 2.76 Å), 22.9 Nb–V (2.82 to 3.10 Å), 7.6 Nb–Nb (3.44 Å) and 7.6 V–P (2.46 Å) bonds per nm², for the two new faces together.", "The slab is bare and stoichiometric. A learned potential (PET-OMat) chose its cut and starting positions, from which r²SCAN relaxed it. A reconstruction may have been missed, and no other thickness was tried."], "structure": {"cell": {"a": 6.39, "b": 3.403, "c": 7.693}, "sites": [["Nb", "4c", 0.039, 0.25, 0.1679], ["V", "4c", 0.1361, 0.25, 0.5573], ["P", "4c", 0.2604, 0.25, 0.8605]], "relaxed_in": "r²SCAN", "starting_structure": "a calculated one from the Materials Project", "slab": {"atoms": 24, "thickness_A": 12.8, "surface_cell": {"a": 3.4, "b": 7.69, "gamma": 90.0}}}, "values": {"surface_energy_J_per_m2": 2.39, "work_function_eV": 4.6, "tensile_surface_stress_averaged_over_directions_N_per_m": 3.1, "outer_atoms_move_out_from_slab_middle_A": {"P": -0.04}}, "ground_state": {"method": "r²SCAN", "program": "dft", "energy_above_hull_meV_per_atom": 0, "magnetic_order": "none"}, "run_times": {"this_property": ["The learned potential PET-OMat, first guess at the structure, which DFT may not use (12 atoms): 8 s on 4 vCPUs (Intel Xeon).", "The learned potential PET-OMat, screening and relaxations of candidate slabs, 3 runs (at most 112 atoms): from 48 s (1 face) to 2.4 min (14 faces) on 16 vCPUs, summing to 4.1 min.", "r²SCAN relaxation in a fixed cell, 3 runs (cell with vacuum, 5 steps): from 28 s (24 atoms, 55 k-points) to 67 s (60 atoms, 20 k-points) on 16 vCPUs (AMD EPYC), summing to 2.1 min.", "r²SCAN single point, 6 runs: from 16 s (12 atoms, 1,408 k-points) to 67 s (60 atoms, 48 k-points, cell with vacuum) on 16 vCPUs (AMD EPYC), summing to 3.1 min.", "Together these used 2.5 vCPU-hours.", "These runs were for 3 cuts of its faces together."]}}